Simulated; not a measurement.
{"property": "adsorption energy", "adsorbate": "Br", "adsorbate_name": "bromine atom", "adsorbate_formula": "Br", "surface": "bare α-Al₂O₃(0001)", "series": ["Adsorption of single atoms on bare α-Al₂O₃(0001), changing the element", "Adsorption of Br on bare oxides, changing the oxide", "Adsorption of Br on α-Al₂O₃(0001), changing how the surface is ended"], "definition": "The energy of the slab with one adsorbate, less those of the relaxed clean slab and the free adsorbate, so that a negative one means binding. It has no zero-point, thermal or spin–orbit term.", "method": "Plane-wave PAW DFT, with a dipole correction and Gaussian smearing of 0.01 eV, extrapolated to none. r²SCAN+rVV10 relaxed the slabs at a cutoff of 570 eV with the Γ point. rev-vdW-DF2, RPBE-D3, HSE06-D3 and ωB97M-V are self-consistent single points on those structures, at 510 eV (570 for ωB97M-V). D3 is the dftd3 library's, with zero damping for RPBE and Becke–Johnson damping for HSE06. The free adsorbate is in a box, at Γ. The DFT code's cutoffs are the middle of a smooth edge, and its single points have its search for lower electronic states. Its runs with the adsorbate are spin-polarised, with the total moment held.", "slab": "The slab was cut from the bulk crystal, with 4 Al–O₃–Al layers, of which the lowest is held. Its back is bare and relaxed. Its cell has 56 Al and 84 O, and one adsorbate on one side, which is 0.73 per nm².", "search": "The learned potential PET-MAD with D3 proposed poses from 64 starts and 8 further moves. DFT took a few steps in 1 trial, and went on to relax 1. The search didn't look for reactions with the surface or for sites beneath it, which may lie lower. Starts were put in contact, so a barrier may lie between the gas and a structure here.", "known_errors": "Against 25 measured energies of small molecules on bare MgO, TiO₂ and ZnO, r²SCAN+rVV10 passed our check. It missed them by 0.12 eV on average (20% of their mean), always binding too strongly, and changes between like cases by 0.08 eV (23%). The other methods' errors in the energies were 9% in rev-vdW-DF2, 17% in RPBE-D3, 24% in HSE06-D3 and 19% in ωB97M-V. None of those adsorbates had Br, so this case counts as unchecked. In 76 adsorptions of molecules on silicon and, less often, its oxide and nitride, mostly weak ones, the mean differences from our values corrected to CCSD(T) were 8% (0.05 eV) for r²SCAN+rVV10, 10% for rev-vdW-DF2, 12% for ωB97M-V, 15% for RPBE-D3 and 17% for HSE06-D3. In 70 random cases, two searches that were at least as thorough as this one differed by over 0.05 eV in five (by up to 1.2 eV, or about 50%), and in a sixth only one of them found a minimum with the molecule whole. So a lower structure is missed in a few per cent or more. In 25 cases, 1.3 to 2 times the area moved the energy by 0.02 eV on average (1%), and 0.19 at most. In 27 cases on nine crystalline faces, a slab half as thick again moved it by 0.01 eV on average (1%) and 0.08 at most, but on rutile TiO₂(110) the thickness moved it by up to 0.3 eV (12%).", "adsorption_energy_eV": {"r²SCAN+rVV10": -1.41, "rev-vdW-DF2": -1.48, "RPBE-D3": -1.44, "HSE06-D3": -1.04, "ωB97M-V": -0.53}, "the_same_from_half_of_Br2_eV": {"r²SCAN+rVV10": -0.24, "rev-vdW-DF2": -0.24, "RPBE-D3": -0.32, "HSE06-D3": 0.11, "ωB97M-V": 0.49}, "in_r²SCAN+rVV10": {"geometry": {"about": "A bond here is a distance within 0.4 Å of the sum of two covalent radii, or 0.3 Å with H.", "binding": "It is bonded to 1 Al of the surface.", "bonds_to_the_surface": {"adsorbate Br to surface Al (which had bonds to 3 O)": {"ang": [2.31], "bond_index_ICOBI": [0.78]}}, "height_of_its_lowest_Br_over_the_outermost_Al_and_O_ang": 2.74, "largest_move_in_the_slab_but_for_H_ang": {"Al": 0.45}, "shortest_distance_to_its_periodic_images_ang": 12.58}, "parts_of_the_energy_eV": {"straining_the_slab": 1.05, "joining_the_two_in_those_shapes": -2.46}, "rVV10's_term_within_the_whole_eV": -0.12, "bader_charges_e": {"net_on_the_adsorbate's_atoms": -0.64, "at_its_closest_bonds_before_and_after": {"surface Al (which had bonds to 3 O)": [2.55, 2.55]}}, "shift_of_the_vacuum_level_on_adsorption_eV": 0.4, "moments_muB": {"free_adsorbate": 1.0, "clean_slab": 0.0, "slab_with_the_adsorbate": 1.0, "of_which_on_the_adsorbate_by_hirshfeld": 0.23, "largest_on_an_atom_of_the_slab": {"O": 0.43}}, "vibrations": {"about": "Harmonic and unscaled. The slab is fixed but for atoms bonded to the adsorbate (unless 6.5 or more times as heavy as their partner), so some modes are partly the slab's. The zero-point change is with all of it fixed. The adsorbed list has only modes with over 12% of their kinetic energy on the adsorbate. Modes against the surface are rough, and those under 100 cm⁻¹ aren't listed.", "rougher_modes_mostly_of_the_slab's_atom_that_also_stretch_the_bond": [{"per_cm": 506, "largest_share_of_one_Al–Br_bond's_stretching": 0.47, "share_of_kinetic_energy_on_the_adsorbate": 0.02}, {"per_cm": 387, "largest_share_of_one_Al–Br_bond's_stretching": 0.46, "share_of_kinetic_energy_on_the_adsorbate": 0.05}], "change_of_zero_point_energy_on_adsorption_eV": 0.02}, "structure": {"about": "In Å, from the slab's nearest atom, with z along the outward normal.", "cell_ang": [[12.576, 0.0, 0.0], [-6.288, 10.891, 0.0], [0.0, 0.0, 24.0]], "adsorbate": ["Br -0.57 -0.41 2.20"], "nearest_atoms_of_the_slab": ["Al 0.00 0.00 0.00", "O -1.24 -1.05 -0.74", "O -0.30 1.58 -0.62", "O 1.50 -0.61 -0.59", "O -2.95 0.90 -0.61", "O 0.57 -3.06 -0.58", "Al -0.93 -2.68 -1.48", "O -3.87 -1.49 -0.61", "Al -1.82 2.01 -1.45", "Al -2.75 -0.54 -1.81"]}}, "orbital_levels_from_the_vacuum_eV": {"about": "A thin slab's edges differ from a thick crystal's, and may be those of either face. An empty level within 1.2 eV of the vacuum is left out.", "r²SCAN+rVV10": {"clean_slab_over_the_whole_zone": {"highest_filled": -6.63, "lowest_empty": -1.29}, "free_adsorbate": {"highest_filled": -7.73, "lowest_empty": -6.78}, "with_the_adsorbate_on_the_mesh": {"highest_filled": -6.9, "lowest_empty": -6.56, "shares_of_those_on_the_adsorbate": [0.1, 0.23]}}, "HSE06": {"clean_slab_over_the_whole_zone": {"highest_filled": -7.37}, "free_adsorbate": {"highest_filled": -8.35, "lowest_empty": -6.3}, "with_the_adsorbate_on_the_mesh": {"highest_filled": -7.62, "lowest_empty": -6.37, "shares_of_those_on_the_adsorbate": [0.52, 0.22]}}}, "runs_below": "They are those on the slab with its adsorbate, and any that ran out of memory. The references' had like inputs, and are left out with their warnings. The first steps were stopped after six on purpose, which the DFT code can call a failure.", "run_times": ["search for poses with the learned potential PET-MAD-S 1.6.0 and D3 (141 atoms): 345 s on 16 vCPUs (Intel Xeon).", "r²SCAN+rVV10 first steps from several poses in the DFT code (141 atoms): 188 s on 8 vCPUs (AMD EPYC).", "r²SCAN+rVV10 relaxation (141 atoms): 196 s on 8 vCPUs (AMD EPYC).", "r²SCAN+rVV10 forces at displaced structures, for vibrations, in the DFT code, 2 runs (141 atoms): 475 to 1,499 s each on 8 vCPUs (AMD EPYC, Intel Xeon).", "r²SCAN+rVV10 single point (141 atoms): 353 s on 8 vCPUs (AMD EPYC).", "rev-vdW-DF2 and RPBE single points (141 atoms): 140 s on 8 vCPUs (AMD EPYC).", "HSE06 single point (141 atoms): 24 s on one H200.", "ωB97M-V single point (141 atoms): 48 s on one H200."]}